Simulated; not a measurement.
{"formula": "Sc3IrZn2", "space_group": "Cmmm", "property": "surface energy and work function", "of": {"face": "(1 1 0)", "termination": "half a plane of Sc, with Zn at 0.76 Å, Sc at 1.51 Å and Ir at 2.21 Å beneath it as cut"}, "method": {"name": "r²SCAN on a slab", "program": "dft", "known_error": "In our r²SCAN tests, work functions were 0.2 eV too low on average and up to 0.7 (37 faces of 16 crystals), and five elements' mean surface energies within 21% of measurement; compounds' are untested."}, "notes": ["The surface stress is rough: in our test on one face of a metal, it went from 0.8 to 1.9 N/m with the mesh and the thickness.", "The cut leaves half of one plane on each side, and a face that ends in a whole plane can have very different values.", "The cut breaks 24.9 Sc–Zn (2.85 to 2.89 Å), 16.6 Sc–Sc (3.22 to 3.43 Å), 8.3 Ir–Zn (3.33 Å), 8.3 Sc–Ir (2.85 Å) and 4.2 Zn–Zn (3.21 Å) bonds per nm², for the two new faces together.", "The slab is bare and stoichiometric. A learned potential (PET-OMat) chose its cut and starting positions, from which r²SCAN relaxed it. A reconstruction may have been missed, and no other thickness was tried.", "The values leave out spin–orbit coupling."], "structure": {"cell": {"a": 4.664, "b": 13.935, "c": 3.275}, "sites": [["Sc", "2a", 0, 0, 0], ["Sc", "4i", 0, 0.3404, 0], ["Ir", "2c", 0.5, 0, 0.5], ["Zn", "4j", 0, 0.1707, 0.5]], "relaxed_in": "r²SCAN", "starting_structure": "a calculated one from the Alexandria database", "slab": {"atoms": 48, "thickness_A": 17.7, "surface_cell": {"a": 6.55, "b": 7.35, "gamma": 90.0}}}, "values": {"surface_energy_J_per_m2": 1.53, "work_function_eV": 3.26, "tensile_surface_stress_averaged_over_directions_N_per_m": 1.1, "outer_atoms_move_out_from_slab_middle_A": {"Sc": -0.37}}, "ground_state": {"method": "r²SCAN", "program": "dft", "energy_above_hull_meV_per_atom": 4, "magnetic_order": "none"}, "notes_on_the_results": {"notes": ["Another cut of this face gives 1.64 J/m², as the mean of its two sides."]}, "run_times": {"this_property": ["The learned potential PET-OMat, first guess at the structure, which DFT may not use (6 atoms): 10 s on 4 vCPUs (AMD EPYC).", "The learned potential PET-OMat, screening and relaxations of candidate slabs, 4 runs (at most 112 atoms): from 35 s (1 face) to 2.2 min (13 faces) on 16 vCPUs, summing to 4.6 min.", "r²SCAN relaxation in a fixed cell, 5 runs (cell with vacuum): from 12 s (12 atoms, 88 k-points, 5 steps) to 4.7 min (30 atoms, 44 k-points, 6 steps) on 16 vCPUs, summing to 8.8 min.", "r²SCAN single point (12 atoms, 204 k-points, cell with vacuum): 47 s on 4 vCPUs (AMD EPYC).", "r²SCAN single point, 9 runs: from 12 s (6 atoms, 2,040 k-points) to 2.0 min (30 atoms, 102 k-points, cell with vacuum) on 16 vCPUs, summing to 7.0 min.", "Together these used 5.5 vCPU-hours.", "These runs were for 5 cuts of its faces together."]}}